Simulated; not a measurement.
{"formula": "K2FeP2O6", "space_group": "C2/m", "property": "refractive index and optical absorption", "method": {"name": "r²SCAN+U by independent particles, moved to HSE06's gap, without excitons, local fields, phonons or spin–orbit coupling", "program": "dft", "known_error": "We have no test on magnets, and in our tests on 54 other crystals with direct gaps over 1.2 eV, it missed the refractive index measured below the gap by 3% on average."}, "notes": ["In a magnet one shift for all transitions is crude, and those within an ion's own shell, which colour many such crystals, are missing.", "The onsets share the error of HSE06's gap. In our tests on 44 magnetic insulators of 3d metals, HSE06 missed the measured gap, mostly an edge of absorption, by 0.7 eV on average, and was usually too wide.", "The remaining notes are on the crystal's structure and ground state.", "In our tests on oxides, the gap in r²SCAN with a U missed measured ones by 0.5 eV on average, and was about as often too wide as too narrow.", "r²SCAN+U can choose the wrong magnetic order, or give one to a crystal that really has none."], "caution": "Some of these results are doubtful; see the notes after them.", "values": {"refractive_index_at_long_wavelengths": 1.71, "electronic_permittivity": 2.92, "refractive_index_at_589_nm": 1.73, "birefringence_at_long_wavelengths": 0.008, "birefringence_at_589_nm": 0.006, "abbe_number": 50, "onset_of_direct_absorption_at_1_per_μm_eV": 5.14, "onset_above_band_gap_eV": 1.1, "onset_of_direct_absorption_at_10_per_μm_eV": 6.02, "direct_absorption_at_589_nm_per_μm": 0, "efficiency_of_an_ideal_solar_cell_0.5_μm_thick_by_direct_absorption_percent": 0.0}, "structure": {"cell": {"a": 9.73, "b": 5.56, "c": 6.309, "beta": 120.44}, "sites": [["K", "4i", 0.2166, 0, 0.6836], ["Fe", "2a", 0, 0, 0], ["P", "4i", 0.4458, 0, 0.3006], ["O", "4i", 0.2654, 0, 0.1891], ["O", "8j", 0.0088, 0.2705, 0.2436]], "relaxed_in": "r²SCAN+U (U = 2.5 eV on Fe)", "starting_structure": "a calculated one from the Alexandria database"}, "ground_state": {"method": "r²SCAN+U", "program": "dft", "energy_above_hull_meV_per_atom": 29, "magnetic_order": "antiferromagnetic"}, "notes_on_the_results": {"notes": ["Every transition is moved up by 0.76 eV, which makes the least direct gap 4.12 eV, as in HSE06. The band gap in HSE06 is 4.05 eV, and without phonons nothing is absorbed between the two.", "The transition across r²SCAN+U's least direct gap is forbidden or nearly so: its Kane energy 2|p|²/m is under 0.01 eV. No transition at that point up to 3.0 eV higher has a mean Kane energy of 1 eV.", "Direct absorption that is under 1 per μm, but can still matter in a thick piece, begins at the least direct gap of 4.12 eV.", "Some polarisation reaches 1 per μm at 4.14 eV, but from 4.25 to 4.96 eV none does, and only at 5.16 eV do they all. The first polarisation lies at 11° from a and the last nearly perpendicular to the ab plane, 77° apart. In between, the strongest absorption falls back to 0.00 per μm, at 4.58 eV.", "Up to 11 eV, the mean ε₂, smoothed by 0.1 eV, has peaks of 0.21 at 5.3 eV, 2.7 at 9.3 eV and 2.8 at 10.6 eV.", "A weaker band lies below the main absorption, and the onset at 1 per μm may be either's.", "The remaining notes are on the crystal's structure and ground state.", "The lowest calculated mixture of competing phases rests on the fitted energy of Fe, with which that metal's compounds are usually off by 0.1 eV for each of its atoms, and seldom by over 0.3. Alloys and other metal-rich compounds of Fe are left out in r²SCAN+U, and one of them might lower the mixture."]}, "run_times": {"this_property": ["HSE06 single point with band energies (22 atoms, 24 k-points, bands at 6 k-points, spin-polarised): 25 s on 16 vCPUs (AMD EPYC).", "r²SCAN+U single point with independent-particle optics (22 atoms, 144 k-points, 155 bands, k·p interpolation between the k-points, spin-polarised): 31 s on 16 vCPUs (AMD EPYC).", "r²SCAN+U single point with independent-particle optics (22 atoms, 144 k-points, 1 k-point for the optics, 45 empty bands, spin-polarised): 36 s on 16 vCPUs (AMD EPYC).", "Together these used 25 vCPU-minutes."]}}